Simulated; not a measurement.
{"formula": "Co2TiSi", "space_group": "Fm-3m", "property": "surface energy and work function", "of": {"face": "(1 0 0)", "terminations": ["2 Co, with TiSi at 1.43 Å beneath it as cut", "TiSi, with 2 Co at 1.43 Å beneath it as cut"]}, "method": {"name": "r²SCAN on a slab", "program": "our DFT code", "known_error": "In our r²SCAN tests on four faces of Fe and Ni, work functions were 0.25 to 1.0 eV too low, and Fe's mean surface energy matched measurement; other magnets' are untested."}, "notes": ["The slab was started in the crystal's magnetic order, and no other was tried at the face.", "The surface stress is rough: in our test on one face of a metal, it went from 0.8 to 1.9 N/m with the mesh and the thickness.", "The moments are sizes, for each element's outermost atoms, however deep those lie. Each is within a sphere whose radius is about 0.4 of its atom's shortest bond, so a change in that bond at the face changes the value by that alone.", "The cut breaks 24.5 Co–Si (2.47 Å), 24.5 Co–Ti (2.47 Å), 12.3 Co–Co (2.86 Å) and 12.3 Ti–Si (2.86 Å) bonds per nm², for the two new faces together.", "The slab's two sides differ, so its energy and stress are their means, and any pair of numbers is in the order of the terminations.", "The slab is bare and stoichiometric. A learned potential (PET-OMat) chose its cut and starting positions, from which r²SCAN relaxed it, with its middle held. A reconstruction may have been missed, and no other thickness was tried.", "The remaining notes are on the crystal's structure and ground state.", "r²SCAN can give a metal moments that are too large, or that the real one lacks, and can choose the wrong order."], "structure": {"cell": {"a": 5.714}, "sites": [["Co", "8c", 0.25, 0.25, 0.25], ["Ti", "4a", 0, 0, 0], ["Si", "4b", 0.5, 0.5, 0.5]], "relaxed_in": "r²SCAN", "starting_structure": "a calculated one from the Materials Project", "slab": {"atoms": 16, "thickness_A": 11.4, "surface_cell": {"a": 4.04, "b": 4.04, "gamma": 90.0}}}, "values": {"mean_surface_energy_J_per_m2": 2.84, "work_function_eV": [4.11, 3.69], "mean_tensile_surface_stress_averaged_over_directions_N_per_m": 4.3, "outer_atoms_move_out_from_slab_middle_A": [{"Co": -0.12}, {"Ti": 0.08, "Si": -0.05}], "moment_within_spheres_of_topmost_atoms_μB": [{"Co": 1.05}, {"Co": 1.22}], "their_moment_within_spheres_in_the_crystal_μB": [{"Co": 1.17}, {"Co": 1.17}]}, "ground_state": {"method": "r²SCAN", "program": "our DFT code", "energy_above_hull_meV_per_atom": 0, "magnetic_order": "ferromagnetic"}, "repeats": [{"of": "a slab", "report": ["VASP repeated this slab, with its atoms where our DFT code left them. Its figures, with our DFT code's in brackets, are: surface energy 2.85 J/m² (2.84 J/m²); surface stress 4.2 N/m (4.3 N/m); work function 4.11 and 3.69 eV (4.11 and 3.69 eV).", "Its runs were for 2 slabs together."]}], "notes_on_the_results": {"notes": ["Another cut of this face gives 2.95 J/m²."]}, "run_times": {"this_property": ["The learned potential PET-OMat, first guess at the structure, which DFT may not use (4 atoms): 7 s on 4 vCPUs (Intel Xeon).", "The learned potential PET-OMat, screening and relaxations of candidate slabs, 3 runs (at most 96 atoms): from 22 s (1 face) to 53 s (7 faces) on 16 vCPUs, summing to 1.7 min.", "Our DFT code, r²SCAN relaxation in a fixed cell (24 atoms, 63 k-points, spin-polarised, cell with vacuum, 5 steps): 85 s on 4 vCPUs (AMD EPYC 9R45).", "Our DFT code, r²SCAN relaxation in a fixed cell, 4 runs (spin-polarised, cell with vacuum): from 18 s (16 atoms, 81 k-points, 4 steps) to 2.0 min (32 atoms, 54 k-points, 6 steps) on 16 vCPUs (AMD EPYC), summing to 3.9 min.", "Our DFT code, r²SCAN single point, 4 runs (spin-polarised): from 58 s (4 atoms, 4,508 k-points) to 3.4 min (4 atoms, 4,620 k-points) on 4 vCPUs, summing to 8.7 min.", "Our DFT code, r²SCAN single point, 6 runs (spin-polarised): from 28 s (8 atoms, 2,300 k-points) to 99 s (32 atoms, 112 k-points, cell with vacuum) on 16 vCPUs (AMD EPYC), summing to 5.7 min.", "Together these used 3.7 vCPU-hours.", "These runs were for 5 cuts of its faces together."]}}